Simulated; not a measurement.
{"series": "Dopants on 6.25% of the In sites of γ-InSe (1.1×10²¹ cm⁻³)", "what_changes": "the dopant", "about": "These values are gathered from the members' own records, and the series may have further members that aren't given here. A pair of members is compared in the methods that have both. The methods disagree on it if two put it in opposite orders, each by more than any stated margin, and it's otherwise too close to tell if one is within that margin. Signs are counted likewise. A percentage is null where the mean size is within the margin. Agreement between methods doesn't show that they're right.", "quantities": [{"quantity": "free electrons for each dopant, with holes negative", "methods_and_checks": ["Plane-wave PAW calculations in VASP 6.6.1 (our patched build) of ordered supercells with the undoped lattice, on r²SCAN's structures (with rVV10 in a layered host), with no spin–orbit coupling. Our own script unfolds their bands onto the host's."], "agreement": {"margin": 0.15, "all methods": {"on_each_pair's_order": {"agree": 1, "disagree": 0, "too_close_to_tell": 1}}, "HSE06 against r²SCAN": {"on_each_pair's_order": {"agree": 1, "disagree": 0}, "mean_difference": 0.0, "mean_absolute_difference_as_percent_of_the_mean_size": 0.0}, "TASK against r²SCAN": {"on_each_pair's_order": {"agree": 0, "disagree": 0, "too_close_to_tell": 1}, "mean_difference": 0.0, "mean_absolute_difference_as_percent_of_the_mean_size": 0.0}, "LAK against r²SCAN": {"on_each_pair's_order": {"agree": 0, "disagree": 0, "too_close_to_tell": 1}, "mean_difference": 0.0, "mean_absolute_difference_as_percent_of_the_mean_size": 0.0}}}, {"quantity": "the change in the gap between the host's band edges, at the undoped lattice, in eV", "methods_and_checks": ["Plane-wave PAW calculations in VASP 6.6.1 (our patched build) of ordered supercells with the undoped lattice, on r²SCAN's structures (with rVV10 in a layered host), with no spin–orbit coupling. Our own script unfolds their bands onto the host's. None of these functionals has the carriers' dynamical screening, which narrows a real doped crystal's gap, and only the hybrid has part of their exchange. The gap's narrowing by carriers missed our check: for Si in β-Ga₂O₃ and Zn in GaAs, HSE06 gave only about 12% of that inferred from measurements, and the meta-GGAs about 5%. For 11 isovalent dopants in tetrahedral hosts and In₂O₃, HSE06's change of gap, with the lattice free, always had the measured sign, and a median error of 0.02 eV, or 18% (15 to 34% in the meta-GGAs). It missed our check on the differences between one host's dopants. The array's shape matters. For 147 dopants in two shapes of cell, scaled to one concentration, r²SCAN's change of gap differed by a median of 0.012 eV (28% of it), and for one in ten by over 0.04 eV, or more than its own size. The edges are the host's own, at Z and at Z, and each is the mean of any states that the dopant splits, at one k-point of the cell. Its own states, a split-off one or another valley may lie further into the gap."], "agreement": {"margin": 0.01, "all methods": {"on_each_pair's_order": {"agree": 2, "disagree": 0}}, "HSE06 against r²SCAN": {"on_each_pair's_order": {"agree": 1, "disagree": 0}, "mean_difference": -0.0685, "mean_absolute_difference_as_percent_of_the_mean_size": 43.1}, "TASK against r²SCAN": {"on_each_pair's_order": {"agree": 1, "disagree": 0}, "mean_difference": -0.0275, "mean_absolute_difference_as_percent_of_the_mean_size": 36.4}, "LAK against r²SCAN": {"on_each_pair's_order": {"agree": 1, "disagree": 0}, "mean_difference": -0.005, "mean_absolute_difference_as_percent_of_the_mean_size": 6.6}}}, {"quantity": "the change in the gap once the lattice is free, in eV", "methods_and_checks": ["Plane-wave PAW calculations in VASP 6.6.1 (our patched build) of ordered supercells with the undoped lattice, on r²SCAN's structures (with rVV10 in a layered host), with no spin–orbit coupling. Our own script unfolds their bands onto the host's. None of these functionals has the carriers' dynamical screening, which narrows a real doped crystal's gap, and only the hybrid has part of their exchange. The gap's narrowing by carriers missed our check: for Si in β-Ga₂O₃ and Zn in GaAs, HSE06 gave only about 12% of that inferred from measurements, and the meta-GGAs about 5%. For 11 isovalent dopants in tetrahedral hosts and In₂O₃, HSE06's change of gap, with the lattice free, always had the measured sign, and a median error of 0.02 eV, or 18% (15 to 34% in the meta-GGAs). It missed our check on the differences between one host's dopants. The array's shape matters. For 147 dopants in two shapes of cell, scaled to one concentration, r²SCAN's change of gap differed by a median of 0.012 eV (28% of it), and for one in ten by over 0.04 eV, or more than its own size. The edges are the host's own, at Z and at Z, and each is the mean of any states that the dopant splits, at one k-point of the cell. Its own states, a split-off one or another valley may lie further into the gap. To that is added the undoped host's change of gap, in r²SCAN+rVV10, under the strain that would free the doped cell."], "agreement": {"margin": 0.01, "all methods": {"on_each_pair's_order": {"agree": 2, "disagree": 0}}, "HSE06 against r²SCAN": {"on_each_pair's_order": {"agree": 1, "disagree": 0}, "mean_difference": -0.068, "mean_absolute_difference_as_percent_of_the_mean_size": 24.2}, "TASK against r²SCAN": {"on_each_pair's_order": {"agree": 1, "disagree": 0}, "mean_difference": -0.0275, "mean_absolute_difference_as_percent_of_the_mean_size": 11.1}, "LAK against r²SCAN": {"on_each_pair's_order": {"agree": 1, "disagree": 0}, "mean_difference": -0.005, "mean_absolute_difference_as_percent_of_the_mean_size": 2.0}}}, {"quantity": "the lattice's mean linear strain over the dopants' density, in Å³", "methods_and_checks": [{"for": ["Si"], "about": "r²SCAN+rVV10 in VASP 6.6.1 (our patched build): the stress of an ordered supercell, relaxed at the undoped lattice, over the host's stiffness. Against measured lattices, for 17 dopants in Si, Ge, diamond, GaAs, GaSb and two oxides, the median error in the strain over the dopants' density was 0.25 Å³, or 9%, with every sign right, which passed our check. In those oxides, Nb's in SrTiO₃ was 1% too large, and Sn's in In₂O₃ 37% too small. It has no layered host. "}, {"for": ["Zn", "Ge", "Cd", "Sn"], "about": "r²SCAN+rVV10 in VASP 6.6.1 (our patched build): the stress of an ordered supercell, relaxed at the undoped lattice, over the host's stiffness. Against measured lattices, for 17 dopants in Si, Ge, diamond, GaAs, GaSb and two oxides, the median error in the strain over the dopants' density was 0.25 Å³, or 9%, with every sign right, which passed our check. In those oxides, Nb's in SrTiO₃ was 1% too large, and Sn's in In₂O₃ 37% too small. It has no layered host."}]}, {"quantity": "the strain across c over the dopants' density, in Å³", "methods_and_checks": [{"for": ["Si"], "about": "r²SCAN+rVV10 in VASP 6.6.1 (our patched build): the stress of an ordered supercell, relaxed at the undoped lattice, over the host's stiffness. Against measured lattices, for 17 dopants in Si, Ge, diamond, GaAs, GaSb and two oxides, the median error in the strain over the dopants' density was 0.25 Å³, or 9%, with every sign right, which passed our check. In those oxides, Nb's in SrTiO₃ was 1% too large, and Sn's in In₂O₃ 37% too small. It has no layered host. "}, {"for": ["Zn", "Ge", "Cd", "Sn"], "about": "r²SCAN+rVV10 in VASP 6.6.1 (our patched build): the stress of an ordered supercell, relaxed at the undoped lattice, over the host's stiffness. Against measured lattices, for 17 dopants in Si, Ge, diamond, GaAs, GaSb and two oxides, the median error in the strain over the dopants' density was 0.25 Å³, or 9%, with every sign right, which passed our check. In those oxides, Nb's in SrTiO₃ was 1% too large, and Sn's in In₂O₃ 37% too small. It has no layered host."}]}, {"quantity": "the strain along c over the dopants' density, in Å³", "methods_and_checks": [{"for": ["Si"], "about": "r²SCAN+rVV10 in VASP 6.6.1 (our patched build): the stress of an ordered supercell, relaxed at the undoped lattice, over the host's stiffness. Against measured lattices, for 17 dopants in Si, Ge, diamond, GaAs, GaSb and two oxides, the median error in the strain over the dopants' density was 0.25 Å³, or 9%, with every sign right, which passed our check. In those oxides, Nb's in SrTiO₃ was 1% too large, and Sn's in In₂O₃ 37% too small. It has no layered host. "}, {"for": ["Zn", "Ge", "Cd", "Sn"], "about": "r²SCAN+rVV10 in VASP 6.6.1 (our patched build): the stress of an ordered supercell, relaxed at the undoped lattice, over the host's stiffness. Against measured lattices, for 17 dopants in Si, Ge, diamond, GaAs, GaSb and two oxides, the median error in the strain over the dopants' density was 0.25 Å³, or 9%, with every sign right, which passed our check. In those oxides, Nb's in SrTiO₃ was 1% too large, and Sn's in In₂O₃ 37% too small. It has no layered host."}]}, {"quantity": "the Fermi level's depth into the valence band, in eV", "methods_and_checks": ["Plane-wave PAW calculations in VASP 6.6.1 (our patched build) of ordered supercells with the undoped lattice, on r²SCAN's structures (with rVV10 in a layered host), with no spin–orbit coupling. Our own script unfolds their bands onto the host's. The rise of the absorption edge, or of the Fermi level over the valence edge, missed our check: for 10 donors in oxides and GaN, HSE06's was always above the measured one, by a median of 0.24 eV, or 82%, and the meta-GGAs' by 0.23 to 0.29 eV. It had the right order in 39 of the 41 pairs of one lab's samples that differ by over 0.05 eV. Between two shapes of cell, for 120 donors and acceptors in r²SCAN, the dopant's effect on the Fermi level differed by a median of 0.006 eV (2% of its depth), and for one in ten by over 0.04 eV (9%). Its effect on the mass differed by under 4% of the mass for nine in ten. "], "agreement": {"margin": 0.03, "TASK against r²SCAN": {"on_each_pair's_order": {"agree": 0, "disagree": 0, "too_close_to_tell": 1}, "mean_difference": -0.0005, "mean_absolute_difference_as_percent_of_the_mean_size": 0.4}}}, {"quantity": "the holes' optical mass, in free electron masses", "methods_and_checks": ["Plane-wave PAW calculations in VASP 6.6.1 (our patched build) of ordered supercells with the undoped lattice, on r²SCAN's structures (with rVV10 in a layered host), with no spin–orbit coupling. Our own script unfolds their bands onto the host's. The masses missed our check against measured plasma energies: for 10 pairs of host and dopant, HSE06's median error was 32%, and the meta-GGAs' 19 to 34%. In HSE06, Mo in In₂O₃ got no mass, and counts as a miss. P in Ge was within 1%, Sn in In₂O₃ about 10% too light, C in GaAs 45% too heavy, and Nb in SrTiO₃ 65% too light. Two labs' masses for Al in ZnO themselves differ by a factor of 1.8. Between two shapes of cell, for 120 donors and acceptors in r²SCAN, the dopant's effect on the Fermi level differed by a median of 0.006 eV (2% of its depth), and for one in ten by over 0.04 eV (9%). Its effect on the mass differed by under 4% of the mass for nine in ten."], "agreement": {"margin": 0.06, "TASK against r²SCAN": {"on_each_pair's_order": {"agree": 0, "disagree": 0, "too_close_to_tell": 1}, "mean_difference": 0.0035, "mean_absolute_difference_as_percent_of_the_mean_size": 0.5}}}, {"quantity": "the holes' optical mass over that of the undoped host's rigid bands with as many, less one, in %", "methods_and_checks": ["Plane-wave PAW calculations in VASP 6.6.1 (our patched build) of ordered supercells with the undoped lattice, on r²SCAN's structures (with rVV10 in a layered host), with no spin–orbit coupling. Our own script unfolds their bands onto the host's. Between two shapes of cell, for 120 donors and acceptors in r²SCAN, the dopant's effect on the Fermi level differed by a median of 0.006 eV (2% of its depth), and for one in ten by over 0.04 eV (9%). Its effect on the mass differed by under 4% of the mass for nine in ten."], "agreement": {"margin": 8.0, "TASK against r²SCAN": {"on_each_pair's_order": {"agree": 0, "disagree": 0, "too_close_to_tell": 1}, "mean_difference": -3.0, "mean_absolute_difference_as_percent_of_the_mean_size": null}}}, {"quantity": "the rise of the vertical absorption edge with holes, at the undoped lattice, in eV", "methods_and_checks": ["Plane-wave PAW calculations in VASP 6.6.1 (our patched build) of ordered supercells with the undoped lattice, on r²SCAN's structures (with rVV10 in a layered host), with no spin–orbit coupling. Our own script unfolds their bands onto the host's. None of these functionals has the carriers' dynamical screening, which narrows a real doped crystal's gap, and only the hybrid has part of their exchange. The rise of the absorption edge, or of the Fermi level over the valence edge, missed our check: for 10 donors in oxides and GaN, HSE06's was always above the measured one, by a median of 0.24 eV, or 82%, and the meta-GGAs' by 0.23 to 0.29 eV. It had the right order in 39 of the 41 pairs of one lab's samples that differ by over 0.05 eV."], "agreement": {"margin": 0.03, "TASK against r²SCAN": {"on_each_pair's_order": {"agree": 0, "disagree": 0, "too_close_to_tell": 1}, "mean_difference": -0.048, "mean_absolute_difference_as_percent_of_the_mean_size": 7.6}}}, {"quantity": "the scattering potential for holes, in eV Å³", "methods_and_checks": ["Plane-wave PAW calculations in VASP 6.6.1 (our patched build) of ordered supercells with the undoped lattice, on r²SCAN's structures (with rVV10 in a layered host), with no spin–orbit coupling. Our own script unfolds their bands onto the host's. The array folds host states near the valence edge onto each other, and the dopant's self-consistent potential mixes them. The scattering potential is the root-mean-square matrix element between those that first become nearly level, about 0.61 eV from the edge and 0.37 Å⁻¹ apart, times the cell's volume. Where a second band is nearly level at the same wavevector, the mean includes the element with it too, which may be zero by symmetry. In the Born approximation the rate of scattering between them goes as its square. It isn't a mobility, and says nothing of scattering between other states. It's left out where the dopant mixes them strongly with further levels. It hasn't been checked against measurements."], "agreement": {"margin": 10.0, "all methods": {"on_each_pair's_order": {"agree": 1, "disagree": 0}}, "TASK against r²SCAN": {"on_each_pair's_order": {"agree": 1, "disagree": 0}, "mean_difference": 30.0, "mean_absolute_difference_as_percent_of_the_mean_size": 15.8}}}]}